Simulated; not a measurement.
{"formula": "BaSm2PtO5", "space_group": "P4/mbm", "property": "point defect", "of": {"defect": "Pt vacancy"}, "method": {"name": "HSE06 supercell at one k-point, with the atoms held where r²SCAN left them after a search in PBEsol, and corrected for its size", "program": "VASP 6.6.1, with our DFT code for the band gap and the permittivities, and pydefect 0.10.1 for the correction"}, "notes": ["Charges from +2 to −2 were calculated, in a supercell of 72 atoms whose images lie 11.1 Å apart. There, at one mean-value k-point, away from Γ, VASP relaxed 21 defect structures with PBEsol, and then, with r²SCAN, the best at each charge that the defect held. A relaxation stops, often at its first step in the second functional, once it is predicted to gain under 4 meV more in the first or 8 meV in the second, and that gain is counted. One that runs out of steps may have up to 50 meV left. The size correction (after Kumagai and Oba) uses a static permittivity of 23 to 24 by axis.", "At a charge of 0 or above, the vacancy's holes can bond the anions around it in many ways. So further starting structures brought those anions together, or moved one towards the empty site. The most promising new structures, if any, were also relaxed in r²SCAN, and count where it finds them clearly lower. A still lower one isn't ruled out.", "In such a compound of Pt, HSE06's gap may be too wide as well as too narrow, and the levels' depths err with it.", "The remaining notes are on the crystal's structure and ground state.", "Sm is calculated as trivalent, with its 4f electrons held in the core, so their moment and levels are left out. Its PAW file is pslibrary's, regenerated with an added f projector that was set by agreement with VASP.", "Sm's empty 4f level may really lie below the conduction band, and narrow the gap.", "The gap in r²SCAN is usually too narrow, unless a real 4f level lies inside it.", "With spin–orbit coupling a gap in r²SCAN is usually too narrow, so it needn't be nearer the real one than the gap without.", "The ground state's values with spin–orbit coupling are our DFT code's without it, plus the changes that VASP finds in r²SCAN, since our DFT code can't add it with our PAW files that hold 4f electrons in the core."], "caution": "Some of these results are doubtful; see the notes after them.", "structure": {"cell": {"a": 6.683, "c": 5.915}, "sites": [["Ba", "2a", 0, 0, 0], ["Sm", "4h", 0.1734, 0.6734, 0.5], ["Pt", "2d", 0, 0.5, 0], ["O", "2b", 0, 0, 0.5], ["O", "8k", 0.3603, 0.8603, 0.256]], "relaxed_in": "r²SCAN", "starting_structure": "a measured one from the Crystallography Open Database"}, "values": {"host_band_gap_eV": 3.9, "stable_charges": null, "transition_levels": [{"charges": "+2/0", "above_valence_band_eV": null, "below_conduction_band_eV": null}, {"charges": "0/-2", "above_valence_band_eV": 0.56, "below_conduction_band_eV": 3.33}]}, "ground_state": {"method": "r²SCAN", "program": "our DFT code", "energy_above_hull_meV_per_atom": 0, "magnetic_order_without_4f_moments": "none"}, "notes_on_the_results": {"notes": ["VASP then ran HSE06 on four of the defect's structures and on the perfect cell, with the atoms held. Those are the states that were stable in r²SCAN or might become so, and the hybrid hasn't tested any other charge. The valence-band top is the perfect cell's highest level, moved by r²SCAN's step from its k-point to the true top, and the gap of 3.9 eV is HSE06's by our DFT code. These values leave out spin–orbit coupling, which narrows the ground state's gap by 0.14 eV. The 4f electrons of Sm are held in the core, so any band edge, level or trapping that they would bring is left out.", "As the Fermi level rises through the gap, the defect's charge seems to go from +2 to 0, then −2. (+2/0) isn't settled: at a charge of +1, its electron might trap itself in so polar a crystal, and no distortion that would trap it was calculated. Whatever that state's energy, the charges +2 and 0 cross 0.29 eV above the valence-band top and 3.61 eV below the conduction-band bottom. The charge of 0 may not be stable at all, since the state at a charge of +1 may lie lower. (0/−2) lies 0.56 eV above the valence-band top and 3.33 eV below the conduction-band bottom. It takes more than one electron at once (negative U), and there the charge −1 lies 0.22 eV higher.", "Counting from the valence-band top, the study from r²SCAN's energies, in the same gap, has (+2/0) unsettled at 0.22 eV; (0/−2) at 0.47 eV.", "At a charge of −2, its 4 nearest O (at first 2.01 Å away) move about 0.1 Å outwards. At a charge of 0, its 4 nearest O (at first 2.01 Å away) move by up to 0.1 Å outwards and 0.3 Å inwards, and two O have formed a bond of 1.53 Å. At a charge of +2, its 4 nearest O (at first 2.01 Å away) move about 0.35 Å inwards, and 4 atoms have between them formed 2 O–O bonds of 1.54 Å.", "At a charge of +2, HSE06 leaves a force of 1.0 eV/Å, net of any in the perfect cell, on an atom, so that state might gain up to some tenths of an eV by relaxing.", "The remaining notes are on the crystal's structure and ground state.", "The ground state's band edges weren't searched for again with spin–orbit coupling, so its gap with that may be too wide."], "on_the_method": {"known_error": "This sort of defect wasn't checked systematically, but donors' levels deeper than 0.1 eV were 0.3 eV from measured ones on average, and anion vacancies' 0.5 eV."}}, "run_times": {"this_property": ["Our DFT code, r²SCAN single point (18 atoms, 36 k-points): 8 s on 4 vCPUs (AMD EPYC).", "Our DFT code, HSE06 single point with band energies (18 atoms, 36 k-points, bands at 3 k-points): 2.1 min on 16 vCPUs (AMD EPYC).", "Our DFT code, r²SCAN single point with band energies (18 atoms, 5×5×5 k-mesh, bands at 4 k-points): 15 s on 4 vCPUs (AMD EPYC).", "Our DFT code, r²SCAN DFPT Γ-point phonons, permittivity and Born charges with their ground state (18 atoms, 36 k-points, 128-point k-mesh for the field's response in a reduced basis): 4.1 min on 16 vCPUs (AMD EPYC).", "pydefect, finite-size charge corrections, 24 runs: 2 to 4 s each on 4 vCPUs, summing to 57 s.", "Its runs, timed or not, include those on the perfect crystal, and the semilocal search for the defect's structures."]}}